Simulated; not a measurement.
{"material": "amorphous Si₄₆Al₂₉Zr₂₅ oxide", "family": "silicate glasses and oxynitrides", "design": {"base": "Si", "second": "Al", "second_percent": 29, "third": "Zr", "third_percent": 25, "fourth": null, "fourth_percent": 0, "nitrogen": 0}, "nominal_atomic_percent": {"Al": 10.16, "O": 64.97, "Si": 16.11, "Zr": 8.76}, "method": "One cell of this glass, which learned potentials quenched from the melt and DFT then relaxed. One cell's values scatter about the glass's. Springs kept the hot anions from pairing. So fast a quench leaves more disorder than a real glass has, and the composition may really crystallise or unmix. VASP then calculated the cells in r²SCAN+rVV10 at one k-point, without spin. A cell counts as relaxed if no force is over 0.15 eV/Å. A learned potential proposes how the ions follow a strain or a field, and directions in which it slides are pinned. That can leave one cell's modulus a fifth too high. The moduli are Voigt's averages, an upper bound. Neighbours are counted within 1.32 times the cation's usual distance to its three nearest anions, and their means are over the cations. The mean bond length averages each kind of bond's median. The formation energy is from the elements' crystals and molecules, whose runs had their own cutoff and k-meshes, with no correction. The electrons' responses are plain r²SCAN's. The spectrum is of independent electrons on a finer mesh, with the empty bands raised by HSE06's shift. Tauc's line is fitted where α is 30,000 to 200,000 per cm, and no gap is given where it ends well below the cells' lowest transitions. The index is at 633 nm, from ε∞ in a finite field, with that spectrum's dispersion.", "check_against_measurements": {"summary": "Against measurements on dense films and bulk glasses of oxides and oxynitrides, this method's mean error, and its root-mean-square error in a change, were: density 1% low and 5% (45 cases); Young's modulus 18% low and 21% (29 cases); index 1% high and 3% (34 cases); dielectric constant κ 3% low and 37% (76 cases); Tauc gap 13% low and 23% (31 cases, and 1 with no value). Over amorphous materials of all sorts, they were 1% high and 2% for 50 bond lengths, and 1% high and 13% for 53 coordination numbers. No formation energy or thermal conductivity was compared.", "properties": {"density": {"bar": "met", "least_change_taken_as_resolved": "12%"}, "Young's modulus": {"bar": "missed, with an error in a change of 21% (23% among films), against a bar of 11% and 64% for predicting no change", "least_change_taken_as_resolved": "26%"}, "refractive index": {"bar": "missed, with an error in a change of 4.1% among films, against a bar of 3.5% and 19% for predicting no change", "least_change_taken_as_resolved": "7%"}, "dielectric constant κ": {"bar": "missed, with an error in a change of 37% (45% among films), against a bar of 15% and 90% for predicting no change", "least_change_taken_as_resolved": "57%"}, "Tauc gap": {"bar": "missed, with an error in a change of 23%, against a bar of 9% and 39% for predicting no change", "least_change_taken_as_resolved": "26%"}, "mean bond length": {"bar": "missed, with an error in a change of 2.7% among films, against a bar of 2% and 22% for predicting no change", "least_change_taken_as_resolved": "4%"}, "mean coordination number": {"bar": "missed, with an error in a change of 13% (15% among films), against a bar of 10% and 69% for predicting no change", "least_change_taken_as_resolved": "17%"}}}, "atoms_in_the_cell": {"Al": 10, "O": 65, "Si": 16, "Zr": 9}, "density_g_per_cm3": 3.386, "youngs_modulus_gpa": 111.89, "mean_coordination": 4.686, "mean_bond_length_angstrom": 1.839, "formation_energy_ev_per_atom": -3.156, "static_dielectric_constant": 8.454, "refractive_index": 1.726, "tauc_gap_ev": 5.786, "bulk_modulus_gpa": 78.342, "shear_modulus_gpa": 44.332, "electronic_dielectric_constant": 2.922, "hse06_gap_between_levels_at_gamma_ev": 5.428, "failures": [], "structure_from_the_learned_potential": {"cubic_cell_side_angstrom": 10.823, "positions_angstrom": {"Al": [[3.757, 6.858, 5.01], [1.981, 4.831, 6.769], [9.823, 6.358, 8.075], [4.781, 3.512, 5.533], [2.222, 9.289, 10.6], [8.698, 6.49, 0.246], [0.894, 1.885, 5.313], [9.496, 1.085, 7.767], [7.474, 9.443, 1.428], [5.698, 2.939, 10.682]], "O": [[6.768, 10.388, 8.09], [8.801, 0.143, 6.267], [3.266, 10.673, 0.059], [7.934, 3.558, 2.742], [1.35, 6.058, 10.451], [1.661, 2.55, 3.903], [4.569, 5.865, 0.618], [3.739, 9.29, 3.026], [5.623, 10.087, 5.108], [8.987, 5.739, 9.491], [2.91, 1.282, 8.396], [6.15, 10.109, 0.523], [5.029, 1.372, 10.346], [10.221, 8.783, 3.923], [3.59, 6.658, 3.167], [6.612, 3.903, 4.976], [3.111, 2.825, 1.566], [10.247, 6.436, 1.261], [6.237, 8.034, 7.202], [7.6, 1.453, 4.428], [3.216, 8.125, 0.825], [5.493, 7.443, 4.713], [3.713, 0.962, 3.398], [1.425, 10.056, 8.342], [1.006, 5.942, 7.876], [4.802, 5.377, 5.47], [8.838, 7.596, 7.365], [0.678, 9.326, 0.505], [0.378, 1.362, 7.093], [9.803, 2.526, 9.082], [2.86, 8.457, 5.29], [1.572, 3.473, 9.35], [6.608, 8.888, 2.812], [0.209, 8.777, 6.518], [0.741, 3.743, 6.051], [4.329, 3.627, 9.725], [10.622, 4.001, 0.382], [7.972, 2.132, 7.473], [0.909, 1.563, 10.746], [7.73, 8.715, 5.163], [2.289, 0.57, 5.925], [1.407, 7.953, 2.843], [2.552, 8.002, 9.296], [8.527, 8.183, 0.724], [4.055, 5.985, 8.589], [3.542, 3.947, 7.078], [7.51, 5.499, 0.925], [8.899, 10.206, 2.201], [2.273, 6.072, 5.573], [4.751, 9.493, 9.257], [4.01, 3.55, 3.859], [6.112, 4.346, 7.944], [9.716, 10.329, 8.572], [9.437, 4.852, 7.172], [7.313, 3.135, 10.223], [10.473, 6.015, 5.092], [10.811, 7.846, 8.946], [7.485, 6.188, 5.626], [9.267, 3.497, 4.927], [1.786, 5.117, 1.908], [10.678, 0.835, 4.394], [6.415, 7.786, 9.692], [5.194, 1.899, 6.091], [5.635, 3.658, 1.469], [6.167, 5.532, 3.12]], "Si": [[4.887, 10.604, 10.523], [4.545, 4.464, 8.33], [7.853, 3.034, 4.269], [1.796, 0.595, 7.51], [10.789, 9.295, 8.038], [6.901, 4.556, 2.003], [3.035, 2.373, 3.153], [2.986, 8.016, 2.442], [0.591, 5.333, 0.875], [1.375, 6.919, 9.134], [6.239, 5.653, 4.751], [10.15, 4.576, 5.727], [7.602, 7.62, 6.398], [6.301, 8.796, 4.33], [6.211, 8.962, 8.56], [0.226, 2.88, 10.071]], "Zr": [[8.022, 3.841, 8.614], [3.782, 4.845, 2.085], [0.833, 7.679, 4.974], [9.194, 10.555, 4.329], [3.643, 10.339, 4.706], [6.797, 0.797, 6.445], [4.49, 7.219, 10.103], [2.798, 2.043, 10.247], [10.316, 8.617, 1.838]]}}, "structure_relaxed_by_dft": {"cubic_cell_side_angstrom": 10.816, "positions_angstrom": {"Al": [[3.758, 6.855, 5.004], [1.983, 4.826, 6.757], [9.817, 6.354, 8.071], [4.772, 3.509, 5.526], [2.211, 9.292, 10.557], [8.692, 6.495, 0.241], [0.898, 1.878, 5.327], [9.482, 1.08, 7.773], [7.475, 9.442, 1.413], [5.694, 2.943, 10.672]], "O": [[6.78, 10.392, 8.1], [8.79, 0.139, 6.272], [3.257, 10.668, 0.057], [7.919, 3.551, 2.731], [1.35, 6.046, 10.443], [1.656, 2.548, 3.913], [4.56, 5.864, 0.614], [3.77, 9.288, 3.034], [5.636, 10.078, 5.096], [8.98, 5.732, 9.486], [2.925, 1.279, 8.403], [6.14, 10.102, 0.518], [5.023, 1.379, 10.349], [10.206, 8.764, 3.929], [3.59, 6.668, 3.162], [6.605, 3.898, 4.972], [3.099, 2.826, 1.563], [10.234, 6.439, 1.259], [6.234, 8.042, 7.189], [7.594, 1.448, 4.429], [3.21, 8.137, 0.816], [5.5, 7.431, 4.706], [3.711, 0.962, 3.396], [1.421, 10.052, 8.379], [1.009, 5.925, 7.867], [4.796, 5.374, 5.468], [8.839, 7.596, 7.359], [0.668, 9.297, 0.468], [0.377, 1.358, 7.112], [9.789, 2.517, 9.082], [2.864, 8.453, 5.289], [1.568, 3.465, 9.363], [6.62, 8.866, 2.793], [0.224, 8.781, 6.527], [0.741, 3.732, 6.052], [4.326, 3.626, 9.715], [10.607, 3.997, 0.392], [7.968, 2.142, 7.458], [0.903, 1.546, 10.749], [7.734, 8.707, 5.147], [2.283, 0.569, 5.937], [1.412, 7.979, 2.841], [2.559, 7.989, 9.277], [8.527, 8.189, 0.703], [4.048, 5.983, 8.577], [3.54, 3.937, 7.068], [7.503, 5.511, 0.924], [8.899, 10.2, 2.197], [2.275, 6.064, 5.56], [4.744, 9.498, 9.236], [4.003, 3.548, 3.856], [6.111, 4.335, 7.932], [9.702, 10.319, 8.578], [9.435, 4.845, 7.169], [7.314, 3.136, 10.227], [10.469, 6.01, 5.084], [10.805, 7.827, 8.938], [7.489, 6.182, 5.623], [9.259, 3.495, 4.918], [1.777, 5.123, 1.924], [10.683, 0.814, 4.416], [6.415, 7.785, 9.681], [5.172, 1.887, 6.074], [5.618, 3.66, 1.465], [6.162, 5.531, 3.117]], "Si": [[4.876, 10.601, 10.514], [4.542, 4.46, 8.32], [7.845, 3.03, 4.261], [1.798, 0.595, 7.527], [10.778, 9.284, 8.049], [6.889, 4.556, 1.994], [3.025, 2.371, 3.153], [2.99, 8.032, 2.434], [0.586, 5.331, 0.879], [1.381, 6.904, 9.124], [6.236, 5.653, 4.751], [10.146, 4.569, 5.722], [7.603, 7.62, 6.388], [6.302, 8.786, 4.312], [6.211, 8.964, 8.551], [0.215, 2.867, 10.082]], "Zr": [[8.028, 3.843, 8.616], [3.772, 4.854, 2.092], [0.838, 7.679, 4.973], [9.189, 10.533, 4.331], [3.653, 10.342, 4.714], [6.792, 0.801, 6.442], [4.485, 7.222, 10.096], [2.795, 2.048, 10.261], [10.314, 8.619, 1.83]]}}, "run_times": ["melt and quench on the learned potential PET-MAD-S 1.6 (with VASP's single points, to correct its pressure), 6 runs (97 to 100 atoms): 5,548 to 5,999 s each on 4 vCPUs (AMD EPYC).", "r²SCAN+rVV10 relaxation in VASP, 6 runs (97 to 100 atoms): 183 to 975 s each on 16 vCPUs (AMD EPYC, Intel Xeon).", "r²SCAN response to a field in VASP, 4 runs (97 to 100 atoms): 642 to 4,913 s each on 16 vCPUs (AMD EPYC, Intel Xeon).", "r²SCAN+rVV10 force constants in VASP, 4 runs (97 to 100 atoms): 463 to 1,897 s each on 16 vCPUs (AMD EPYC, Intel Xeon).", "r²SCAN+rVV10 elastic constants in VASP, 6 runs (97 to 100 atoms): 633 to 1,080 s each on 16 vCPUs (AMD EPYC, Intel Xeon).", "HSE06 levels in VASP, 4 runs (97 to 100 atoms): 118 to 260 s each on 16 vCPUs (AMD EPYC, Intel Xeon).", "r²SCAN optical spectrum in VASP, 4 runs (97 to 100 atoms): 550 to 1,197 s each on 16 vCPUs (AMD EPYC)."]}